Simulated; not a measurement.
{"formula": "Sr2Cu5Zn5", "space_group": "Pmmm", "property": "relaxed structure and formation energy", "method": {"name": "r²SCAN", "program": "dft", "known_error": "On alloys and other crystals with few anions or none in our tests, it missed measured formation enthalpies by 0.05 eV per atom and volumes by 1.5% on average. Its competing phases and elements may have used any of our builds. Put on one zero, their energies agreed within 0.13 meV per atom in nine of ten, but about one magnetic run in fifty ended in another state."}, "notes": ["The hull is built from a list of measured and predicted phases of these elements, in the same method. Most of those were relaxed by a learned potential and then loosely by DFT, which in a few left the potential's cell as it was.", "In our tests the cohesive energies of 22 transition metals missed by 0.4 eV per atom on average, and a compound carries its elements' errors in proportion.", "The states at the Fermi level are averaged over about 0.1 eV.", "A label such as Sr1 counts that element's sites, in the structure's order.", "The formation energy is relative to fcc Sr (ferromagnetic in r²SCAN, unlike the real metal; the moments lower that metal by about 8 meV per Sr atom), fcc Cu and hcp Zn."], "structure": {"cell": {"a": 4.064, "b": 5.391, "c": 9.281}, "sites": [["Sr", "1a", 0, 0, 0], ["Sr", "1g", 0, 0.5, 0.5], ["Cu", "1d", 0.5, 0, 0.5], ["Cu", "2q", 0, 0, 0.3381], ["Cu", "2r", 0, 0.5, 0.1664], ["Zn", "1f", 0.5, 0.5, 0], ["Zn", "4v", 0.5, 0.2474, 0.2544]], "relaxed_in": "r²SCAN", "before_relaxation": {"source": "a guess, made by putting other elements into a known structure and scaling its cell", "space_group": "Pmmm", "cell": {"a": 4.227, "b": 5.244, "c": 9.518}, "sites": [["Sr", "1a", 0, 0, 0], ["Sr", "1g", 0, 0.5, 0.5], ["Cu", "1d", 0.5, 0, 0.5], ["Cu", "2q", 0, 0, 0.316], ["Cu", "2r", 0, 0.5, 0.1668], ["Zn", "1f", 0.5, 0.5, 0], ["Zn", "4v", 0.5, 0.2516, 0.2515]]}}, "values": {"formation_energy_eV_per_atom": -0.161, "energy_above_hull_meV_per_atom": 24, "cohesive_energy_eV_per_atom": 2.7, "band_gap_eV": 0.0, "states_at_fermi_level_per_eV_per_atom": 0.42, "unenhanced_sommerfeld_coefficient_mJ_per_K2_per_mol_of_atoms": 0.98, "density_g_per_cm3": 6.7, "volume_Å3_per_atom": 16.95, "magnetic_order": "none", "dimensions_of_bonding": 3, "is_polar": false, "nearest_neighbours_Å": {"Cu–Cu": 2.53, "Cu–Zn": 2.55, "Sr–Cu": 3.09}, "neighbours": {"Sr1": "6 Cu (4 at 3.11 and 2 at 3.14 Å) and 12 Zn (4 at 3.38 and 8 at 3.39 Å)", "Sr2": "10 Cu (4 at 3.09, 2 at 3.10 and 4 at 3.38 Å) and 8 Zn at 3.34 Å", "Cu1": "4 Cu at 2.53 Å, 4 Zn at 2.64 Å and 4 Sr at 3.38 Å [icosahedron]", "Cu2": "5 Cu (2 at 2.53, 1 at 3.00 and 2 at 3.13 Å), 4 Zn at 2.55 Å and 3 Sr (2 at 3.09 and 1 at 3.14 Å)", "Cu3": "6 Zn (2 at 2.55 and 4 at 2.58 Å), 3 Cu (1 at 3.09 and 2 at 3.13 Å) and 3 Sr (1 at 3.10 and 2 at 3.11 Å)", "Zn1": "4 Cu at 2.55 Å, 4 Zn at 2.73 Å and 4 Sr at 3.38 Å [icosahedron]", "Zn2": "5 Cu (2 at 2.55, 2 at 2.58 and 1 at 2.64 Å), 3 Zn (1 at 2.67, 1 at 2.72 and 1 at 2.73 Å) and 4 Sr (2 at 3.34 and 2 at 3.39 Å) [icosahedron]"}, "lowest_mixture_of_other_formulas": [{"formula": "SrCu2Zn3", "space_group": "Cmcm", "share_of_atoms": 0.643, "formation_energy_eV_per_atom": -0.209, "structure_is_from": "Alexandria"}, {"formula": "SrCu2Zn", "space_group": "R-3m", "share_of_atoms": 0.191, "formation_energy_eV_per_atom": -0.161, "structure_is_from": "OQMD"}, {"formula": "SrCu9Zn4", "space_group": "I4/mcm", "share_of_atoms": 0.167, "formation_energy_eV_per_atom": -0.118, "structure_is_from": "Alexandria"}], "energy_above_that_mixture_meV_per_atom": 24}, "notes_on_the_results": {"notes": ["DFT reaches this structure both by itself and after a learned potential has taken the relaxation's first steps. No distortion of lower symmetry was looked for, except any that an order of spins or orbitals brings, so the crystal may be unstable against one.", "Another structure of this formula, one from Alexandria in space group Pmmm too, lies 4 meV per atom above the crystal, which counts as a tie, and has nearly the same volume.", "No lower state came from starting with parallel spins."]}, "run_times": {"relaxation_and_ground_state": ["The learned potential PET-MAD, first guess at the structure, which DFT may not use (12 atoms): 15 s on 4 vCPUs (Intel Xeon).", "r²SCAN single point, 6 runs (12 atoms): from 15 s (168 k-points, light settings) to 40 s (432 k-points) on 4 vCPUs (Intel Xeon), summing to 2.6 min.", "r²SCAN relaxation, 3 runs (12 atoms): from 6 s (180 k-points, 5 steps) to 26 s (432 k-points, 4 steps) on 16 vCPUs, summing to 38 s.", "r²SCAN single point with band energies (12 atoms, 210 k-points, bands at 210 k-points): 17 s on 16 vCPUs (AMD EPYC).", "Together these used 26 vCPU-minutes."]}}